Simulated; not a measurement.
{"material": "amorphous Ge₃₂Se₄₃S₂₅", "nominal_atomic_percent": {"Ge": 32.0, "S": 25.0, "Se": 43.0}, "how_its_cells_were_made": "A learned potential (a NEP) cooled 6 melts of about 100 atoms (starting temperature 1200 K) at 0.7 K/ps, under 0.3 GPa, and another, PET-MAD, annealed them. VASP, in r²SCAN+rVV10 without spin, then relaxed each glass's atoms and volume at 0 K. The melts were cooled under a load, which was chosen to bring six trial glasses near their measured densities. So fast a quench leaves more disorder than a real glass has, and the composition may really crystallise or unmix.", "cells": 6, "density": {"method": "The volume that VASP's r²SCAN+rVV10 gave after the learned potential's quench.", "known_error": "It was about 4% under the measured density in 32 chalcogenide glasses and films.", "g_per_cm3": 3.61}, "thermal_conductivity": {"method": "Calculated by the harmonic theory of Allen and Feldman, in r²SCAN+rVV10 without spin, by our plane-wave PAW DFT code. That relaxed each cell's atoms again at its volume, to 0.003 eV/Å, and found its force constants by perturbation theory, at 300 eV and Γ. They were interpolated to 4×4×4 wavevectors, with the long-ranged forces of the Born charges. A mode's diffusivity sums its couplings to the others by the heat flux, and we gave that sum's delta function a Gaussian's standard deviation of 0.49 to 0.51 meV, which is four spacings of the lower half of the modes. The modes have Bose–Einstein statistics, and the structure is frozen at every temperature. Anharmonicity, the long free paths of sound waves, any electrons' heat and a film's interfaces are left out.", "known_error": "It usually reads low, and it failed its check on changes. For about 35 chalcogenide glasses and films at room temperature, it gave a median of about 0.75 of the measured value, and 0.6 to 1.15 for eight in ten. Most bulk selenides read about 0.7, as did Ge₂Sb₂Te₅, the best-measured film, while one laboratory's films and two Te-rich glasses mostly read high. It followed the changes among bulk Ge–Ga–Se glasses, but among like tellurides it did worse than assuming none. Other temperatures are unchecked, and many such glasses soften or crystallise below 600 K.", "numerical_tests": "In tests on about ten chalcogenide cells, another k-point moved the value at 300 K by up to 4%, and the recommended 500 eV by about 1% at most. Leaving out the Born charges' forces lowered it by 2 to 6%. VASP's force constants, with our own sum, gave 7% more in one cell. Twice the atoms moved GeSe₂'s by −1 ± 3%.", "at_300_k_w_per_m_k": 0.153, "its_standard_error_over_the_cells": 0.004, "by_cell_at_300_k_w_per_m_k": {"1": 0.164, "2": 0.149, "3": 0.141, "4": 0.147, "5": 0.161, "6": 0.159}, "thermal_diffusivity_at_300_k_mm2_per_s": 0.121, "by_temperature_w_per_m_k": {"100 K": 0.132, "150 K": 0.143, "200 K": 0.149, "250 K": 0.152, "300 K": 0.153, "400 K": 0.155, "500 K": 0.156, "600 K": 0.157}}, "minimum_thermal_conductivity": {"method": "Cahill and Pohl's formula, for comparison, with the speeds of sound from Voigt's averages of VASP's r²SCAN+rVV10 elastic constants. For those a learned potential proposed how the ions follow a strain.", "known_error": "It reads high. For about 35 chalcogenides, the value at 300 K was a median 1.3 times the measured one, and 1.1 to 2.1 for eight in ten. Such cells' Young's moduli average about 14% under the measured ones, so the speeds are probably a little low.", "longitudinal_and_transverse_speeds_km_per_s": [2.36, 1.32], "at_300_k_w_per_m_k": 0.28, "at_high_temperature_w_per_m_k": 0.29}, "thermodynamics": {"method": "Our harmonic sums over the same r²SCAN+rVV10 modes of our DFT code, at constant volume.", "known_error": "They weren't checked against measurements. They leave out anharmonicity, expansion, the glass transition and the configurational entropy.", "heat_capacity_j_per_g_k": {"100 K": 0.229, "150 K": 0.287, "200 K": 0.32, "250 K": 0.339, "300 K": 0.351, "400 K": 0.364, "500 K": 0.37, "600 K": 0.374}, "vibrational_entropy_at_300_k_j_per_k_and_mole_of_atoms": 36.1, "zero_point_energy_mev_per_atom": 34.1}, "vibrations": {"method": "Our sums over the same harmonic r²SCAN+rVV10 modes and Allen–Feldman diffusivities of our DFT code, with the cells pooled. A participation ratio is 1 where all atoms share a mode's energy equally.", "known_error": "They weren't checked against measurements. In four cells of various glasses, VASP's wavenumbers agreed within about 5 cm⁻¹ (root mean square). So small a cell describes the lowest band poorly, and overstates a localised mode's participation ratio.", "columns": ["per cent of the modes", "their mean diffusivity in mm²/s", "per cent of the conductivity at 300 K", "their mean participation ratio at Γ", "per cent of the infrared intensity at Γ, by the Born charges of every cell"], "by_wavenumber_per_cm": {"0 to 50": [11.9, 0.347, 36.9, 0.4, 0.3], "50 to 100": [21.6, 0.185, 35.7, 0.42, 2.1], "100 to 150": [16.1, 0.106, 14.9, 0.36, 4.3], "150 to 200": [8.1, 0.044, 3.1, 0.19, 4.3], "200 to 250": [9.7, 0.02, 1.6, 0.12, 13.4], "250 to 300": [12.3, 0.041, 3.9, 0.17, 23.7], "300 to 350": [7.2, 0.025, 1.3, 0.1, 16.8], "350 to 400": [9.2, 0.035, 2.3, 0.08, 27.9], "400 to 450": [3.9, 0.012, 0.3, 0.05, 6.7], "450 to 500": [0.1, 0.003, 0.0, 0.02, 0.3]}}, "dielectric_response": {"method": "Perturbation theory in r²SCAN+rVV10 by our DFT code, on one shifted k-point, with the ions' part from the harmonic modes at Γ. One soft mode can dominate that part in a cell, so these are medians over every cell.", "known_error": "These weren't checked against measurements, and defect levels in a quenched cell's gap can inflate them. In 99 chalcogenide cells the electronic constant was a median 6% above that of a method in VASP, and the static one 9%.", "electronic_dielectric_constant": 5.43, "static_dielectric_constant": 7.56, "mean_born_charges_e": {"Ge": 2.44, "S": -1.4, "Se": -1.0}}, "run_times": ["r²SCAN+rVV10 relaxation, perturbation theory with a field and Allen–Feldman sums in our DFT code, 6 runs (100 atoms): 761 to 916 s each on 16 vCPUs (AMD EPYC)."]}